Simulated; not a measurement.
{"formula": "VIrZn2", "space_group": "F-43m", "property": "Bader charges", "method": {"name": "r²SCAN, with Bader's analysis of the density", "program": "our DFT code", "known_error": "In our tests on over 100 crystals, our DFT code's and VASP's mean charges of an element differed by 0.01 e in the median, and by about 0.3 e at most, in perchlorates, where our DFT code's match a calculation with all the electrons."}, "notes": ["Sites are numbered by element in the order of the structure's list, and are given only where an element's atoms differ by 0.05 e or more.", "A Bader charge is not an oxidation state: in a salt it's usually smaller, and in an alloy it also counts how the atoms share the space.", "Our own script averages the atoms' charges, and gives any maximum of the density on a bond between two like atoms of a non-metal or metalloid to those atoms.", "The values leave out spin–orbit coupling.", "The remaining notes are on the crystal's structure and ground state.", "In an intermetallic compound, boride, carbide or silicide of a transition metal, the gap in r²SCAN can be too wide as well as too narrow."], "values": {"mean_charges_e": {"V": 1.14, "Ir": -1.58, "Zn": 0.22}, "charges_of_unlike_sites_e": {"Zn1": 0.28, "Zn2": 0.16}, "mean_basin_volumes_Å3": {"V": 9.8, "Ir": 21.1, "Zn": 11.6}}, "structure": {"cell": {"a": 6}, "sites": [["V", "4a", 0, 0, 0], ["Ir", "4c", 0.25, 0.25, 0.25], ["Zn", "4b", 0.5, 0.5, 0.5], ["Zn", "4d", 0.75, 0.75, 0.75]], "relaxed_in": "r²SCAN", "starting_structure": "a calculated one from the Open Quantum Materials Database"}, "ground_state": {"method": "r²SCAN", "program": "our DFT code", "energy_above_hull_meV_per_atom": 74, "magnetic_order": "none"}, "run_times": {"this_property": ["Our DFT code, r²SCAN single point with Bader charges (4 atoms, 9×9×9 k-mesh): 12 s on 4 vCPUs (Intel Xeon)."]}}